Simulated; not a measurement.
{"formula": "K2IrAgH6", "space_group": "P-3m1", "property": "band gap", "method": {"name": "HSE06, without phonons or spin–orbit coupling, but for the values that name the coupling", "program": "dft", "known_error": "In our tests on nine compounds of Pd, Pt or Ir without moments, none an oxide, fluoride or chloride, HSE06 missed the measured gap by 0.3 eV on average, either way."}, "notes": ["If this gap lies between the filled and the empty d levels of Ir, excitations within that shell can absorb light far below it.", "The change that spin–orbit coupling makes to the gap is from HSE06 made self-consistent with it."], "values": {"band_gap_eV": 3.82, "gap_type": "direct", "valence_top_at": "L", "conduction_bottom_at": "L", "least_direct_gap_eV": 3.82, "band_gap_with_spin_orbit_eV": 3.81, "least_direct_gap_with_spin_orbit_eV": 3.81}, "structure": {"cell": {"a": 5.715, "c": 5.36}, "sites": [["K", "2d", "1/3", "2/3", 0.2127], ["Ir", "1a", 0, 0, 0], ["Ag", "1b", 0, 0, 0.5], ["H", "6i", 0.1415, 0.8585, 0.8271]], "relaxed_in": "r²SCAN", "starting_structure": "a calculated one from the Alexandria database"}, "ground_state": {"method": "r²SCAN", "program": "dft", "energy_above_hull_meV_per_atom": 31, "band_gap_eV": 3.06, "band_gap_with_spin_orbit_eV": 2.93, "magnetic_order": "none"}, "run_times": {"this_property": ["HSE06 single point with band energies, 2 runs (10 atoms, bands at 1 k-point): 8 s (48 k-points) and 10 s (3×3×3 k-mesh) on 16 vCPUs (Intel Xeon).", "HSE06+SOC single point with band energies (10 atoms, 3×3×3 k-mesh, bands at 1 k-point): 34 s on 16 vCPUs (Intel Xeon).", "Together these used 14 vCPU-minutes."]}}